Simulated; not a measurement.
{"formula": "BaAg2SiTe3Se", "space_group": "P1", "property": "second-order optical susceptibility", "method": {"name": "r²SCAN perturbation theory to third order, for the electrons at low frequency with the ions held, on the structure from r²SCAN+rVV10", "program": "The DFT code, with our own scripts for the figures over directions", "known_error": "The error of these figures isn't known, since our tests against measurement counted no such run."}, "notes": ["The response has local fields but no excitons, and keeps r²SCAN's own gap, which is about 0.2 eV on its k-mesh, though a mesh can miss the band edges.", "The values leave out spin–orbit coupling.", "The remaining notes are on the crystal's structure and ground state.", "The ground state's two gaps alone don't show whether spin–orbit coupling has inverted the bands.", "r²SCAN+rVV10 puts Cu's and Ag's filled d levels too high, so such a compound's gap is typically 0.6 to 1.1 eV too narrow, and can close."], "caution": "Some of these results are doubtful; see the notes after them.", "values": {"powder_d_pm_per_V": null, "largest_d_with_pump_and_harmonic_polarised_alike_pm_per_V": null}, "structure": {"cell": {"a": 6.683, "b": 6.828, "c": 6.852, "alpha": 112.75, "beta": 113.96, "gamma": 100.95}, "sites": [["Ag", "1a", 0, 0, 0], ["Ag", "1a", 0.3298, 0.3334, 0.959], ["Ba", "1a", 0.1504, 0.6768, 0.4561], ["Si", "1a", 0.6837, 0.1622, 0.4627], ["Te", "1a", 0.3242, 0.8071, 0.0724], ["Te", "1a", 0.6249, 0.5151, 0.4632], ["Te", "1a", 0.6971, 0.1958, 0.8477], ["Se", "1a", 0.0277, 0.1531, 0.4764]], "relaxed_in": "r²SCAN+rVV10", "starting_structure": "a calculated one from the Open Quantum Materials Database"}, "ground_state": {"method": "r²SCAN+rVV10", "program": "dft", "energy_above_hull_meV_per_atom": 35, "magnetic_order": "none"}, "notes_on_the_results": {"notes": ["This run failed a check, so its figures are only in these notes, as calculated, and aren't given as values. In r²SCAN+rVV10 the gap is only 0.15 eV, under our limit of 0.3 eV, below which a response of third order may be far off. In r²SCAN+rVV10 the least direct gap is only 0.15 eV, under our limit of 0.7 eV, below which a response of third order depends strongly on the gap, and may not be converged.", "d = χ⁽²⁾/2 in pm/V, with x along a and y in the plane of a and b: d₂₂ = +837, d₁₁ = +437, d₃₃ = +352, d₂₃ = +292, d₃₁ = +243, d₁₆ = +205, d₁₃ = +151, d₁₂ = +74.2, d₃₂ = +55.1, d₁₄ = +24.8, and symmetry gives the rest.", "Kurtz and Perry's root mean square over orientations, as for a powder, is 602 pm/V. With the pump and its harmonic polarised alike, d reaches 932 pm/V, at θ = 57° from z and φ = 49° from x.", "The electrons' refractive index at low frequency is 2.716 for light polarised at θ = 78° from z and φ = −143° from x; 2.828 at θ = 54° from z and φ = 118° from x; 2.993 at θ = 39° from z and φ = −37° from x (x lies along a, and z is normal to a and b). Miller's ratio, the powder's d over the cube of the mean susceptibility of 7.11, is 1.676 pm/V. The run bounds its own numerical error at 0.70 pm/V in an entry of d."]}, "run_times": {"this_property": ["r²SCAN DFPT Raman tensors and χ⁽²⁾ with their ground state (8 atoms, 4×4×4 k-mesh, 7×7×7 k-mesh for the density and further k-points of its own for the field's response): 40 min on 16 vCPUs (AMD EPYC)."]}}